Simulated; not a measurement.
{"formula": "ZnAlAsSe", "space_group": "R3m", "property": "point defect", "of": {"defect": "Se vacancy"}, "method": {"name": "r²SCAN supercell at one k-point, searched from several starting structures in PBEsol, corrected for its size, and set against HSE06's band edges", "program": "VASP 6.6.1, with our DFT code for the band edges and the permittivity, and pydefect 0.10.1 for the correction", "known_error": "Seven anion vacancies' levels were 0.6 eV from measured ones on average; formation energies were 0.5 eV off for Schottky and Frenkel pairs, nearly all in halides, and a like calculation of neutral oxygen vacancies was 0.8 eV off."}, "notes": ["The remaining notes are on the crystal's structure and ground state.", "The gap in r²SCAN is typically 20 to 30% too narrow, by our tests."], "caution": "Some of these results are doubtful; see the notes after them.", "values": {"host_band_gap_eV": 2.42, "stable_charges": [2, 0, -2], "further_charges_may_be_stable": true, "transition_levels": [{"charges": "+2/0", "above_valence_band_eV": 0.99, "below_conduction_band_eV": 1.43}, {"charges": "0/-2", "above_valence_band_eV": 1.92, "below_conduction_band_eV": 0.5}], "formation_energy_with_fermi_level_at_valence_band_top_eV": {"+2": 0.38, "+1": 1.54, "0": 2.36, "-1": 4.34, "-2": 6.18, "-3": 9.28}, "formation_energy_with_fermi_level_in_mid_gap_eV": 2.36, "growth_for_these_energies": {"favours_the_defect": "most", "chemical_potentials_from_elements_at_0_K_eV": {"Se": -1.7}, "in_equilibrium_with": ["elemental Zn", "solid AlAs from the Materials Project"]}, "opposite_growth": {"chemical_potentials_from_elements_at_0_K_eV": {"Se": -0.91}, "in_equilibrium_with": ["elemental As", "solid ZnSe from the Materials Project", "solid ZnAl₂Se₄ from the Materials Project"], "adds_to_formation_energy_eV": 0.79}, "capture_of_a_carrier": {"charge_before": 2, "captures": "electron", "zero_phonon_line_eV": 1.25, "relaxation_energy_eV": 0.65, "mean_phonon_energy_meV": 15, "huang_rhys_factor": 43.5, "classical_barrier_to_nonradiative_capture_eV": 0.14, "emission_peak_if_radiative_eV": 0.61, "emission_width_at_300_K_eV": 0.44}}, "structure": {"cell": {"a": 4.011, "c": 19.629}, "sites": [["Zn", "3a", 0, 0, 0], ["Al", "3a", 0, 0, 0.496], ["As", "3a", 0, 0, 0.1234], ["Se", "3a", 0, 0, 0.6205]], "relaxed_in": "r²SCAN", "starting_structure": "a calculated one, made by putting other elements into a structure from the Materials Project or the Crystallography Open Database and relaxing it with the learned potential PET-OMat"}, "ground_state": {"method": "r²SCAN", "program": "our DFT code", "energy_above_hull_meV_per_atom": 1, "magnetic_order": "none"}, "notes_on_the_results": {"notes": ["Charges from +2 to −4 were calculated, in a supercell of 48 atoms whose images lie 10.6 Å apart. There, at one mean-value k-point, away from Γ, VASP relaxed 19 defect structures with PBEsol, and then, with r²SCAN, the best at each charge that the defect held. A relaxation stops, often at its first step in the second functional, once it is predicted to gain under 4 meV more in the first or 8 meV in the second, and that gain is counted. One that runs out of steps may have up to 50 meV left. The size correction (after Kumagai and Oba) uses a static permittivity of 10.0.", "Aligned by the mean electrostatic potential, HSE06's valence-band top lies 0.25 eV below r²SCAN's, and its conduction-band bottom 0.17 eV above r²SCAN's, whose gap is 2.00 eV with the supercell's settings. Unless it is said below, a deep level stays put while those edges move, so its depth changes by that edge's shift.", "The level (+2/0) takes more than one electron at once (negative U), and there the charge +1 lies 0.18 eV higher. The level (0/−2) takes more than one electron at once, but there the charge −1 lies 0.07 eV higher, so near that a negative U isn't shown.", "At a charge of +2, its nearest Al (at first 2.44 Å away) moves about 0.5 Å outwards, and its 3 nearest Zn (at first 2.49 Å away) move about 0.55 Å outwards. At a charge of 0, its nearest Al (at first 2.44 Å away) moves about 0.3 Å inwards, and its 3 nearest Zn (at first 2.49 Å away) move by up to 0.5 Å outwards and 0.6 Å inwards. At a charge of −2, its nearest Al (at first 2.44 Å away) moves about 0.5 Å inwards, and its 3 nearest Zn (at first 2.49 Å away) move by 0.4 to 0.6 Å inwards.", "These energies put the crystal 1 meV per atom above its competing phases of other formulas, which is within the functional's error, so it is taken as level with them, which narrows the chemical potentials' range or fixes them.", "At a charge of +2 the defect can capture an electron from the conduction-band bottom, which frees 1.25 eV. The atoms then move, by 4.6 amu^½ Å in mass-weighted distance, and give 0.65 eV to phonons, so the emission peaks at 0.61 eV. Of that relaxation, 0.05 eV is the correction for the cell's size, mostly for the ions' polarisation beyond it. The motion and its forces are only those within the cell. By the forces that set off that motion, the phonons' mean energy is 15 meV, and so the Huang–Rhys factor is 43. That makes the band 0.23 eV wide at half its height in the cold, and 0.44 eV at 300 K. The two states' parabolas cross 0.14 eV up, which is the classical barrier to capture without light. Any error in HSE06's gap passes into these energies. This capture is at the level (+2/+1), 1.16 eV above the valence-band top and 1.25 eV below the conduction-band bottom. That isn't among the levels above, since the state at a charge of +1 misses being stable by 0.18 eV where it comes nearest. In that state, with one unpaired electron and 37% of the atoms' spin on one Al, its nearest Al (at first 2.44 Å away) moves about 0.15 Å inwards, and its 3 nearest Zn (at first 2.49 Å away) move about 0.35 Å outwards. Stiff modes rule the phonons' mean energy, so the Huang–Rhys factor is a lower bound. In our tests in GaN, this method's emission peaks were 0.15 to 0.9 eV too low.", "With the Fermi level at the valence-band top, the formation energy is 12.31 eV at a charge of −4. By these runs that charge is never stable, and in a larger cell the defect may not keep it.", "The size correction reaches 2.0 eV, so the energy at a charge of −3 is less sure. HSE06 often makes so wide a gap too narrow, by a few tenths of an eV or, in the widest, by over 2 eV, so levels may lie further from one edge or both than is given, and one just inside the true gap may be missed. The edges' error also passes into the formation energies of charged states, and of those with a shallow or localised carrier."]}, "run_times": {"this_property": ["Our DFT code, r²SCAN single point (4 atoms, 108 k-points): 3 s on 4 vCPUs (AMD EPYC 9R45).", "Our DFT code, HSE06 single point (4 atoms, 108 k-points): 9 s on 16 vCPUs (AMD EPYC).", "Our DFT code, r²SCAN single point with band energies (4 atoms, 196 k-points, bands at 4 k-points): 8 s on 4 vCPUs (AMD EPYC).", "Our DFT code, r²SCAN DFPT Γ-point phonons, permittivity and Born charges with their ground state (4 atoms, 196 k-points, further k-points of its own for the field's response): 57 s on 4 vCPUs (Intel Xeon 6975P-C).", "pydefect, finite-size charge corrections, 24 runs: 2 to 3 s each on 4 vCPUs (AMD EPYC), summing to 62 s.", "Its runs, timed or not, include those on the perfect crystal, and any on an element, but not those behind its hull of competing phases."]}}